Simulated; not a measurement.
{"formula": "ZnS", "space_group": "P6_3mc", "property": "effective masses", "method": {"name": "r²SCAN without spin–orbit coupling or phonons, as the bare bands' conductivity masses, averaged over each edge's carriers at 300 K", "program": "The DFT code and BoltzTraP2 26.3.1", "known_error": "In our tests against HSE06 with spin–orbit coupling, r²SCAN's mean masses were 8% off for the electrons of 12 semiconductors and 13% off for the holes of nine, which were mostly too light."}, "notes": ["A carrier's mass is the harmonic mean over directions.", "The distance to the next band is the least at one k-point, among the states within 0.1 eV of the edge.", "Spin–orbit coupling splits a degenerate valence top, and can make the holes' density-of-states mass lighter.", "The remaining notes are on the crystal's structure and ground state.", "The gap in r²SCAN is typically 20 to 30% too narrow, by our tests."], "structure": {"cell": {"a": 3.811, "c": 62.244}, "sites": [["Zn", "2a", 0, 0, 0], ["Zn", "2a", 0, 0, 0.15], ["Zn", "2a", 0, 0, 0.2999], ["Zn", "2b", "1/3", "2/3", 0.05], ["Zn", "2b", "1/3", "2/3", 0.1999], ["Zn", "2b", "1/3", "2/3", 0.3499], ["Zn", "2b", "1/3", "2/3", 0.45], ["Zn", "2b", "1/3", "2/3", 0.6], ["Zn", "2b", "1/3", "2/3", 0.7499], ["Zn", "2b", "1/3", "2/3", 0.9], ["S", "2a", 0, 0, 0.0375], ["S", "2a", 0, 0, 0.1874], ["S", "2a", 0, 0, 0.3374], ["S", "2b", "1/3", "2/3", 0.0875], ["S", "2b", "1/3", "2/3", 0.2374], ["S", "2b", "1/3", "2/3", 0.3874], ["S", "2b", "1/3", "2/3", 0.4875], ["S", "2b", "1/3", "2/3", 0.6375], ["S", "2b", "1/3", "2/3", 0.7874], ["S", "2b", "1/3", "2/3", 0.9375]], "relaxed_in": "r²SCAN", "starting_structure": "a calculated one from the Materials Project"}, "values": {"electron_mass_mₑ": 0.2, "electron_masses_by_direction_mₑ": {"in the ab plane": 0.21, "along c": 0.19}, "electron_density_of_states_mass_mₑ": 0.2, "effective_density_of_conduction_states_at_300_K_per_cm3": 2.3e+18, "conduction_bottom_at": "Γ", "distance_to_the_next_conduction_band_eV": 0.0, "hole_mass_mₑ": 1.3, "hole_masses_by_direction_mₑ": {"in the ab plane": 1.2, "along c": 1.6}, "hole_density_of_states_mass_mₑ": 2.1, "effective_density_of_valence_states_at_300_K_per_cm3": 7.4e+19, "valence_top_at": "Γ", "distance_to_the_next_valence_band_eV": 0.0}, "measured": ["Measured on ZnS (F-43m): electron mass 0.2 m_e (infrared cyclotron resonance in pulsed fields).", "Measured on ZnS (wurtzite, P63mc): electron mass 0.28 m_e (in the basal plane).", "Measured on ZnS (wurtzite, P63mc): electron mass 0.28 m_e (along c).", "Measured on ZnS (phase not stated): electron mass 0.28 m_e (at Γ).", "Measured on ZnS (phase not stated): hole mass 0.58 m_e (300 K, zincblende and wurtzite not distinguished).", "Measured on ZnS (α, P63mc): hole mass 0.5 m_e (in the basal plane).", "Measured on ZnS (phase not stated): hole mass 1.4 m_e (along c).", "Measured on ZnS (wurtzite, P63mc): hole mass 1.4 m_e (along c, top valence band (Γ9), approximate)."], "ground_state": {"method": "r²SCAN", "program": "dft", "energy_above_hull_meV_per_atom": 0, "magnetic_order": "none"}, "notes_on_the_results": {"notes": ["Two bands meet at the valence top."]}, "run_times": {"this_property": ["r²SCAN single point with band energies, 8 runs (40 atoms, 36 k-points): from 26 s (bands at 16 k-points) to 2.1 min (bands at 160 k-points) on 16 vCPUs (AMD EPYC), summing to 11 min.", "BoltzTraP2, band interpolation and Boltzmann transport (40 atoms, 29 bands, 127 irreducible k-points): 30 s on 4 vCPUs (AMD EPYC).", "Together these used 2.9 vCPU-hours."]}}